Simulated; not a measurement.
{"formula": "Nb3Ge", "space_group": "Pm-3n", "property": "sound speeds, the Debye temperature, and rough estimates of the thermal conductivity", "method": {"name": "Christoffel's equation for sound, starting from the crystal as relaxed in revPBE", "program": "dft", "run_in": "revPBE", "by_quantity": ["Debye temperature, longitudinal speed of sound, transverse speed of sound: revPBE, from the elastic constants"], "in_general": "The elastic constants, from strained cells in the ground state's own method, give the speeds and the Debye temperature. Cahill's model gives the conductivity of a glass, and Slack's formula a rough one for the crystal, with no scattering calculated and the anharmonicity guessed from Poisson's ratio. In our test on 51 measured crystals, with r²SCAN's elastic constants, Slack's was typically off by a factor of 2.6, either way. The ground state's own program gives the stresses. Our own scripts fit the elastic constants to them, and apply the published formulas."}, "values": {"longitudinal_sound_speed_of_a_polycrystal_in_km/s": 5.37, "shear_sound_speed_of_a_polycrystal_in_km/s": 2.56, "Debye_mean_of_the_sound_speeds_in_km/s": 2.88, "highest_sound_speed_in_any_direction_in_km/s": 5.38, "lowest_sound_speed_in_any_direction_in_km/s": 2.55, "acoustic_impedance_of_a_polycrystal_in_MRayl": 45.0, "Debye_temperature_from_the_elastic_constants_in_K": 331, "least_lattice_thermal_conductivity_at_300_K_by_Cahill's_model_in_W/(m_K)": 0.78, "lattice_thermal_conductivity_at_300_K_by_Slack's_formula_in_W/(m_K)": null}, "structure": {"cell": {"a": 5.184}, "sites": [["Nb", "6c", 0.25, 0, 0.5], ["Ge", "2a", 0, 0, 0]], "relaxed_in": "revPBE", "starting_structure": "a calculated one from the Materials Project"}, "notes_on_the_results": {"notes": ["Sound, from the elastic constants by the DFT code's revPBE: in a polycrystal 5.37 km/s lengthwise and 2.56 in shear, from a bulk modulus of 169 GPa, a shear modulus of 54.8 GPa and a density of 8.37 g/cm³. Its acoustic impedance is 45.0 MRayl.", "The three waves' speeds in km/s are 5.37, 2.56 and 2.56 along a. Over all directions they range from 2.55 to 5.38.", "Debye temperature: 331 K, from a mean speed of 2.88 km/s, which is over the single crystal's directions and weights the slowest waves most.", "Cahill's model gives 0.78 W/(m K) at 300 K for the conductivity that its lattice would have as a glass, which is roughly the least that it could have.", "In revPBE it is a metal, whose electrons carry and scatter heat, so Slack's estimate is left out."]}, "run_times": {"this_calculation": ["revPBE relaxation in a fixed cell for the elastic constants, 2 runs (8 atoms, 13×13×13 k-mesh): 41 s (6 steps) and 55 s (8 steps) on 16 vCPUs (AMD EPYC)."]}}